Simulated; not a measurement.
{"formula": "Cr2Mn", "space_group": "I4/mmm", "property": "magnetic moments under pressure", "method": {"name": "r²SCAN, from cells of slightly less and more volume with the shape and atoms relaxed, at 0 K", "program": "dft", "known_error": "In our tests of r²SCAN on three strongly magnetic metals, the net moment's fall with pressure was within 12% of the measured one in two of them, but three times too small in YFe₂, and in 29 crystals whose d ln m/d ln V was 1 or more, another meta-GGA found no magnetic order in half, and typically differed by a factor of two in the rest."}, "notes": ["r²SCAN can give V, Cr or Mn moments that are too large, or that the real metal lacks, and may then make it far too soft. In one test, on ten metals in which a third or more of the atoms were of those elements and had at least 1 μB, three bulk moduli were 24 to 43% below the measured ones, and the rest within 18%.", "The remaining notes are on the crystal's structure and ground state.", "r²SCAN puts the magnetic metals Cr, Fe and Co too low in energy beside many of their compounds, so one that has been made can seem unstable, most of all where that element is among its competing phases.", "r²SCAN can give a metal moments that are too large, or that the real one lacks, and can choose the wrong order.", "r²SCAN's large moments on Cr or Mn made several metals' volumes over 5% too large in our tests."], "values": {"log_moment_slope_with_log_volume": 1.0, "hydrostatic_bulk_modulus_GPa": 90.4}, "structure": {"cell": {"a": 2.981, "c": 9.355}, "sites": [["Cr", "4e", 0, 0, 0.3321], ["Mn", "2a", 0, 0, 0]], "relaxed_in": "r²SCAN", "starting_structure": "a calculated one from the Alexandria database"}, "ground_state": {"method": "r²SCAN", "program": "dft", "energy_above_hull_meV_per_atom": 30, "magnetic_order": "antiferromagnetic"}, "notes_on_the_results": {"notes": ["With 2% less and more volume (steps of 0.02 in ln V), and the shape and atoms relaxed, in the same magnetic order, the pressure changes by +1.85 and −1.77 GPa, which is a bulk modulus of 90.4 GPa. Each 1% of volume changes a by 0.28% and c by 0.44%.", "The integral of the spin density's size, which is 3.35 μB per atom, changes by −2.09% when squeezed and by +1.92% when stretched, so d ln m/d ln V is 1.00.", "The remaining notes are on the crystal's structure and ground state.", "Another structure of this formula, one from Alexandria in space group Cmcm, lies 7 meV per atom below the crystal."]}, "run_times": {"this_property": ["r²SCAN relaxation in a fixed cell, 5 runs (6 atoms, 1,152 k-points, spin-polarised): from 5 s (1 step) to 13 s (3 steps) on 16 vCPUs, summing to 48 s."]}}